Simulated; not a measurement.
{"formula": "CuAuGa", "space_group": "P4_2/mmc", "property": "Mössbauer parameters", "of": {"nucleus": "197Au"}, "method": {"name": "r²SCAN", "program": "dft", "known_error": "Those of linear gold(I) were 11 to 38% too small, and those of square-planar gold(III) up to 1.9 mm/s off, most of all where the measured one is near zero."}, "notes": ["Spin–orbit coupling is left out, which can move the gradients at and beside Au. In our tests it moved some heavy elements' by next to nothing, and Bi's in Bi₂Se₃ by over half.", "The line was fitted to shifts from −1.47 to +2.45 mm/s, so one outside that range may be further off."], "structure": {"cell": {"a": 4.428, "c": 5.255}, "sites": [["Cu", "2e", 0, 0, 0.25], ["Au", "2c", 0, 0.5, 0], ["Ga", "2d", 0, 0.5, 0.5]], "relaxed_in": "r²SCAN", "starting_structure": "a calculated one from the Alexandria database"}, "values": {"sites": {"Au": {"isomer_shift_mm_per_s": null, "quadrupole_splitting_mm_per_s": 3.47, "Vzz_1e21_V_per_m2": 32.3, "asymmetry": 0.28, "Vzz_axis": "at right angles to c"}}}, "ground_state": {"method": "r²SCAN", "program": "dft", "energy_above_hull_meV_per_atom": 79, "magnetic_order": "none"}, "notes_on_the_results": {"notes": ["The parameters are for atoms at rest. Velocities are for the γ ray of 77.3 keV. The splitting has the sign of eQVzz, for the ground level's tabulated quadrupole moment Q of +547 mb (Stone, IAEA, INDC(NDS)-0833, 2021).", "At Au the isomer shift comes out as +3.46 mm/s.", "By Löwdin's projections in the DFT code, Au's d orbitals hold 9.66 electrons, and dxy + dx²−y² − (dxz + dyz)/2 − dz² is −0.08, with z along the axis of Vzz. These counts move charge from anions to cations, so they compare only between sites with like neighbours, and to about 0.03 electron. A positive imbalance makes Vzz more positive, but uneven p orbitals, which aren't counted, often outweigh it.", "The isomer shift is against a source in Pt, from the density at the nucleus by a straight line that is fitted to the measured shifts of 12 sites. It misses those by nearly a fifth of their range, so the shift isn't given as a value."]}, "run_times": {"this_property": ["r²SCAN single point with electric field gradients (6 atoms, 3,718 k-points): 44 s on 4 vCPUs (Intel Xeon).", "r²SCAN single point with electric field gradients on a coarser k-mesh as a check (6 atoms, 1,792 k-points): 15 s on 4 vCPUs (Intel Xeon).", "r²SCAN single point (6 atoms, 864 k-points): 12 s on 4 vCPUs (AMD EPYC).", "Together these used 4.7 vCPU-minutes."]}}